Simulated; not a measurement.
{"formula": "V3Te2Se2", "space_group": "C2/m", "property": "magnetic moments under pressure", "method": {"name": "r²SCAN, from cells of slightly less and more volume with the shape and atoms relaxed, at 0 K", "program": "dft", "known_error": "In our tests of r²SCAN on three strongly magnetic metals, the net moment's fall with pressure was within 12% of the measured one in two of them, but three times too small in YFe₂, and in 29 crystals whose d ln m/d ln V was 1 or more, another meta-GGA found no magnetic order in half, and typically differed by a factor of two in the rest."}, "notes": ["r²SCAN can give V, Cr or Mn moments that are too large, or that the real metal lacks, and may then make it far too soft. In one test, on ten metals in which a third or more of the atoms were of those elements and had at least 1 μB, three bulk moduli were 24 to 43% below the measured ones, and the rest within 18%.", "The values leave out spin–orbit coupling.", "The remaining notes are on the crystal's structure and ground state.", "r²SCAN can give a metal moments that are too large, or that the real one lacks, and can choose the wrong order.", "r²SCAN's large moments on V made several metals' volumes over 5% too large in our tests."], "caution": "The crystal's structure or ground state is in some doubt; see the notes after the results.", "values": {"log_moment_slope_with_log_volume": 0.51, "hydrostatic_bulk_modulus_GPa": 58.0}, "structure": {"cell": {"a": 13.805, "b": 3.816, "c": 6.618, "beta": 117.32}, "sites": [["V", "2a", 0, 0, 0], ["V", "4i", 0.2585, 0, 0.2062], ["Te", "4i", 0.3663, 0, 0.6935], ["Se", "4i", 0.1195, 0, 0.7977]], "relaxed_in": "r²SCAN", "starting_structure": "a calculated one from the Alexandria database"}, "ground_state": {"method": "r²SCAN", "program": "dft", "energy_above_hull_meV_per_atom": 13, "magnetic_order": "antiferromagnetic"}, "notes_on_the_results": {"notes": ["With 2% less and more volume (steps of 0.02 in ln V), and the shape and atoms relaxed, in the same magnetic order, the pressure changes by +1.21 and −1.11 GPa, which is a bulk modulus of 58.0 GPa. Each 1% of volume changes a by 0.25%, b by 0.34% and c by 0.35%, and the angles too.", "The integral of the spin density's size, which is 1.07 μB per atom, changes by −1.05% when squeezed and by +0.99% when stretched, so d ln m/d ln V is 0.51.", "The remaining notes are on the crystal's structure and ground state.", "In its magnetic order, a distortion strains the crystal by up to 1.1% and shifts atoms by up to 0.04 Å, which is averaged out in the structure that is given.", "The ground state's bands, in r²SCAN, touch or overlap only slightly, and that functional can close a real gap."]}, "run_times": {"this_property": ["r²SCAN relaxation in a fixed cell, 9 runs (14 atoms, 7×7×7 k-mesh, spin-polarised): from 43 s (1 step) to 2.5 min (4 steps) on 16 vCPUs (AMD EPYC), summing to 17 min."]}}